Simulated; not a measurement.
{"formula": "Rb3CeSb2Te6", "space_group": "C2/m", "property": "Mössbauer parameters", "of": {"nucleus": "121Sb"}, "method": {"name": "r²SCAN+rVV10", "program": "dft", "known_error": "In our tests its isomer shifts missed 16 measured ones by 0.5 mm/s on average, and its quadrupole couplings missed 83 measured ones of various elements, three of them Sb's, by 10% in the median."}, "notes": ["The parameters are for atoms at rest. Velocities are for the γ ray of 37.13 keV. The coupling is eQVzz, for the ground level's tabulated quadrupole moment Q of −543 mb (Stone, IAEA, INDC(NDS)-0833, 2021).", "The hyperfine field rests on the calculated magnetic order, leaves out its orbital and dipolar parts, and isn't given as a value. At Sb in Pd₂MnSb it was 15% too large (Phys. Rev. C 13, OSTI 7362589).", "The isomer shift is against InSb, from the density at the nucleus by a straight line that is fitted to the measured shifts of 16 sites. In our tests that line put InSb itself at +0.47 mm/s, and not at zero. How well it ranks similar crystals hasn't been tested.", "Spin–orbit coupling is left out, which can move the gradients at and beside Ce, Sb and Te. In our tests it moved some heavy elements' by next to nothing, and Bi's in Bi₂Se₃ by over half.", "The gradients are those of the magnetic state, whose order, uneven filling of the orbitals or slight distortion can give a site a gradient or an asymmetry that the structure's symmetry forbids.", "The remaining notes are on the crystal's structure and ground state.", "r²SCAN leaves the 4f electron of trivalent Ce at the Fermi level, which can make an insulator a metal. A partly filled 4f shell has several states in r²SCAN, and a calculation can end in one that is up to 0.1 eV per atom above the lowest.", "With spin–orbit coupling a gap in r²SCAN+rVV10 is usually too narrow, so it needn't be nearer the real one than the gap without.", "r²SCAN+rVV10 can choose the wrong magnetic order, or give one to a crystal that really has none."], "caution": "The crystal's structure or ground state is in some doubt; see the notes after the results.", "values": {"sites": {"Sb": {"isomer_shift_mm_per_s": -7.26, "quadrupole_coupling_mm_per_s": 0.8, "Vzz_1e21_V_per_m2": -1.83, "asymmetry": 0.02, "Vzz_axis": "at 56° to its shortest bond (to Te)", "contact_hyperfine_field_T": null}}}, "structure": {"cell": {"a": 7.894, "b": 13.675, "c": 8.838, "beta": 107.36}, "sites": [["Rb", "2a", 0, 0, 0], ["Rb", "4g", 0, 0.3362, 0], ["Ce", "2d", 0, 0.5, 0.5], ["Sb", "4h", 0, 0.1671, 0.5], ["Te", "4i", 0.2233, 0, 0.7011], ["Te", "8j", 0.2396, 0.3281, 0.7024]], "relaxed_in": "r²SCAN+rVV10", "starting_structure": "a calculated one from the Alexandria database"}, "ground_state": {"method": "r²SCAN+rVV10", "program": "dft", "energy_above_hull_meV_per_atom": 8, "magnetic_order": "ferromagnetic", "kind_of_order_is_decided_in_this_method": false}, "notes_on_the_results": {"notes": ["At Sb the calculation gives a contact hyperfine field of −2.8 T, counted as positive along the crystal's net spin moment.", "By Löwdin's projections, Sb's valence shell holds 1.96 s and 2.58 p electrons, of which the p orbital along the axis of Vzz holds 0.88 electrons, and the two across it 0.85 each on average. These counts move charge from anions to cations, so they compare only between sites with like neighbours, and to about 0.03 electron. In our tests an imbalance of under 0.2 electron followed the gradient poorly. In a few test crystals an s electron was worth about −19 mm/s of shift, and a p electron +1.", "The remaining notes are on the crystal's structure and ground state.", "The magnetic order is undecided, since the lowest states are too close to rank with confidence.", "The magnetic order is in doubt, since the runs that ranked the orders may have filled the orbitals differently.", "Beside the open 4f shell of trivalent Ce, the gap in r²SCAN+rVV10 usually opens at the 4f levels, and one of this size was typically a third of HSE06's in our tests."]}, "run_times": {"this_property": ["r²SCAN+rVV10 single point with electric field gradients (12 atoms, 100 k-points, spin-polarised): 3.4 min on 16 vCPUs (Intel Xeon).", "r²SCAN+rVV10 single point (12 atoms, 100 k-points, spin-polarised): 2.9 min on 16 vCPUs (Intel Xeon).", "Together these used 1.7 vCPU-hours."]}}